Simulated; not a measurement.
{"formula": "RaAl(BO3)F2", "space_group": "P-62c", "property": "spin–orbit splittings at the band edges", "method": {"name": "r²SCAN with spin–orbit coupling", "program": "dft", "known_error": "In our tests on 11 semiconductors with no atom heavier than tellurium, r²SCAN's split-off energies were typically 5% under the measured ones (in Carrier and Wei, arXiv:cond-mat/0403409), while its gaps are usually too narrow, and its spin splittings have had only one test against measurement (Sakano et al., arXiv:1205.3005)."}, "notes": ["The bands, and so the gap, were made self-consistent with spin–orbit coupling, with no atom moved.", "The remaining notes are on the crystal's structure and ground state.", "Nearly all the compounds of Ra from which the hull is built are copies of like elements' compounds, so a missing competing phase is likelier than usual.", "The gap in r²SCAN is typically 20 to 30% too narrow, by our tests."], "structure": {"cell": {"a": 4.945, "c": 9.661}, "sites": [["Ra", "2a", 0, 0, 0], ["Al", "2c", "1/3", "2/3", 0.25], ["B", "2d", "2/3", "1/3", 0.25], ["O", "6h", 0.3908, 0.054, 0.25], ["F", "4f", "1/3", "2/3", 0.059]], "relaxed_in": "r²SCAN", "starting_structure": "a guess, made by putting other elements into another crystal's structure, with its cell estimated from like compounds, by learned potentials and a fit to DFT's volumes"}, "values": {"r²SCAN_gap_without_the_coupling_eV": 6.66, "r²SCAN_gap_with_the_coupling_eV": 6.64, "valence_top_at": "H", "conduction_bottom_at": "Γ", "valence_spin_splitting_meV": 9, "conduction_spin_splitting_meV": 0, "conduction_spin_splitting_coefficient_α_eV_Å": "under 0.05"}, "ground_state": {"method": "r²SCAN", "program": "dft", "energy_above_hull_meV_per_atom": 0, "magnetic_order": "none"}, "notes_on_the_results": {"notes": ["Without the coupling, neither edge is a threefold level that lies clear of the other bands, so no split-off energy is given.", "Spins at the valence edge: the band's two branches lie 9.3 meV apart. The edge is a valley away from the k-points at which time reversal makes them meet, so it has no linear coefficient.", "Spins at the conduction edge: the band's two branches lie within 1 meV of each other. Near Γ they have no splitting that is linear in k, or one with a coefficient under 0.05 eV Å."]}, "run_times": {"this_property": ["r²SCAN+SOC single point with band energies (16 atoms, 75 k-points, with a search for the band edges over many further k-points): 69 s on 16 vCPUs (AMD EPYC)."]}}